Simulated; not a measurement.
{"formula": "Ca2MgZn9", "space_group": "R-3m", "property": "relaxed structure and formation energy", "method": {"name": "r²SCAN", "program": "dft", "known_error": "On alloys and other crystals with few anions or none in our tests, it missed measured formation enthalpies by 0.05 eV per atom and volumes by 1.5% on average. Its competing phases and elements may have used any of our builds. Put on one zero, their energies agreed within 0.13 meV per atom in nine of ten, but about one magnetic run in fifty ended in another state."}, "notes": ["A learned potential took the relaxation's first steps, and DFT finished it. No distortion of lower symmetry was looked for, except any that an order of spins or orbitals brings, so the crystal may be unstable against one.", "The hull is built from a list of measured and predicted phases of these elements, in the same method. Most of those were relaxed by a learned potential and then loosely by DFT, which in a few left the potential's cell as it was.", "The states at the Fermi level are averaged over about 0.1 eV.", "A label such as Zn1 counts that element's sites, in the structure's order.", "The formation energy is relative to fcc Ca, hcp Mg and hcp Zn.", "Our list of phases has no other structure of this formula, so none was compared."], "values": {"formation_energy_eV_per_atom": -0.164, "energy_above_hull_meV_per_atom": 104, "cohesive_energy_eV_per_atom": 1.76, "band_gap_eV": 0.0, "states_at_fermi_level_per_eV_per_atom": 0.38, "unenhanced_sommerfeld_coefficient_mJ_per_K2_per_mol_of_atoms": 0.89, "density_g_per_cm3": 5.41, "volume_Å3_per_atom": 17.72, "magnetic_order": "none", "dimensions_of_bonding": 3, "is_polar": false, "nearest_neighbours_Å": {"Zn–Zn": 2.59, "Ca–Zn": 3.09, "Mg–Zn": 3.09}, "neighbours": {"Ca": "12 Zn (6 at 3.09, 3 at 3.16 and 3 at 3.21 Å), 3 Ca at 3.35 Å and 1 Mg at 3.64 Å", "Mg": "18 Zn (6 at 3.09 and 12 at 3.40 Å) and 2 Ca at 3.64 Å", "Zn1": "6 Zn at 2.69 Å and 6 Ca at 3.16 Å [icosahedron]", "Zn2": "9 Zn (3 at 2.59, 3 at 2.61 and 3 at 3.09 Å) and 3 Mg at 3.09 Å", "Zn3": "7 Zn at 2.59 to 2.71 Å, 3 Ca (2 at 3.09 and 1 at 3.21 Å) and 2 Mg at 3.40 Å [icosahedron]"}, "lowest_mixture_of_other_formulas": [{"formula": "CaMgZn5", "space_group": "Pnma", "share_of_atoms": 0.583, "formation_energy_eV_per_atom": -0.263, "structure_is_from": "Alexandria"}, {"formula": "CaZn5", "space_group": "P6/mmm", "share_of_atoms": 0.333, "formation_energy_eV_per_atom": -0.263, "structure_is_from": "the Materials Project"}, {"formula": "CaZn2", "space_group": "Imma", "share_of_atoms": 0.083, "formation_energy_eV_per_atom": -0.318, "structure_is_from": "the Materials Project"}], "energy_above_that_mixture_meV_per_atom": 104}, "structure": {"cell": {"a": 5.357, "c": 25.67}, "sites": [["Ca", "6c", 0, 0, 0.1418], ["Mg", "3a", 0, 0, 0], ["Zn", "3b", 0, 0, 0.5], ["Zn", "6c", 0, 0, 0.3342], ["Zn", "18h", 0.165, 0.835, 0.2519]], "relaxed_in": "r²SCAN", "before_relaxation": {"source": "a calculated one from the Alexandria database", "space_group": "R-3m", "cell": {"a": 5.374, "c": 26.582}, "sites": [["Ca", "6c", 0, 0, 0.142], ["Mg", "3a", 0, 0, 0], ["Zn", "3b", 0, 0, 0.5], ["Zn", "6c", 0, 0, 0.3342], ["Zn", "18h", 0.1653, 0.8347, 0.2512]]}}, "notes_on_the_results": {"notes": ["No lower state came from starting with parallel spins."]}, "run_times": {"relaxation_and_ground_state": ["The learned potential PET-MAD, first guess at the structure, which DFT may not use (12 atoms): 12 s on 4 vCPUs (Intel Xeon).", "r²SCAN single point, 4 runs (12 atoms): from 15 s (49 k-points, spin-polarised) to 30 s (196 k-points, spin-polarised, light settings) on 4 vCPUs (Intel Xeon), summing to 77 s.", "r²SCAN relaxation, 3 runs (12 atoms): from 5 s (196 k-points, 5 steps) to 9 s (196 k-points, 3 steps) on 16 vCPUs, summing to 20 s.", "r²SCAN single point with band energies (12 atoms, 242 k-points, bands at 150 k-points): 28 s on 16 vCPUs (Intel Xeon).", "Together these used 19 vCPU-minutes."]}}